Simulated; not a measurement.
{"formula": "SrCO3", "space_group": "Pnma", "property": "point defect", "of": {"defect": "Co on Sr's site"}, "method": {"name": "r²SCAN supercell at one k-point, searched from several starting structures in PBEsol, corrected for its size, and set against HSE06's band edges", "program": "VASP 6.6.1, with our DFT code for the band edges and the permittivity, and pydefect 0.10.1 for the correction", "known_error": "Twenty-nine levels of Ti to Cu, nearly all in tetrahedral semiconductors, were 0.2 eV from measured ones on average, but both in gaps of over 3.5 eV were 0.8 too high; formation energies were 0.5 eV off for Schottky and Frenkel pairs, nearly all in halides, and a like calculation of neutral oxygen vacancies was 0.8 eV off."}, "notes": ["Charges from +3 to −3 were calculated, in a supercell of 80 atoms whose images lie 10.3 Å apart. There, at one mean-value k-point, away from Γ, VASP relaxed 43 defect structures with PBEsol, and then, with r²SCAN, the best at each charge that the defect held. A relaxation stops, often at its first step in the second functional, once it is predicted to gain under 4 meV more in the first or 8 meV in the second, and that gain is counted. One that runs out of steps may have up to 50 meV left. The size correction (after Kumagai and Oba) uses a static permittivity of 6.3 to 7.9 by axis.", "Only the nearest neighbours are listed, so longer bonds may be left out.", "The remaining notes are on the crystal's structure and ground state.", "The gap in r²SCAN is typically 20 to 30% too narrow, by our tests."], "caution": "Some of these results are doubtful; see the notes after them.", "structure": {"cell": {"a": 5.987, "b": 5.114, "c": 8.434}, "sites": [["Sr", "4c", 0.2434, 0.25, 0.0837], ["C", "4c", 0.087, 0.25, 0.7416], ["O", "4c", 0.0963, 0.25, 0.5894], ["O", "8d", 0.0876, 0.0321, 0.8183]], "relaxed_in": "r²SCAN", "starting_structure": "a measured one from the Crystallography Open Database"}, "values": {"stable_charges": null, "transition_levels": null, "formation_energy_with_fermi_level_at_valence_band_top_eV": null, "formation_energy_with_fermi_level_in_mid_gap_eV": null}, "ground_state": {"method": "r²SCAN", "program": "our DFT code", "energy_above_hull_meV_per_atom": 0, "magnetic_order": "none"}, "notes_on_the_results": {"notes": ["The band edges are HSE06's, by our DFT code, 6.4 eV apart. Aligned by the mean electrostatic potential, HSE06's valence-band top lies 0.89 eV below r²SCAN's, and its conduction-band bottom 0.46 eV above r²SCAN's, whose gap is 5.09 eV with the supercell's settings. Unless it is said below, a deep level stays put while those edges move, so its depth changes by that edge's shift.", "The defect's levels aren't settled, since at a charge of −3 a run didn't finish or didn't settle.", "The study goes on without counting those runs of the defect, so none of the numbers below is settled. As the Fermi level rises through the gap, the defect's charge goes from +1 to 0, then −1. (+1/0) lies 1.06 eV above the valence-band top and 5.39 eV below the conduction-band bottom. (0/−1) lies 4.22 eV above the valence-band top and 2.23 eV below the conduction-band bottom. A missing state could only deepen the donor level.", "At a charge of +1, with two unpaired electrons and 87% of the atoms' spin on one Co, it has 5 O at 1.92 to 2.06 Å and 3 C at 2.39 to 2.83 Å, where Sr had 9 O at 2.57 to 2.73 Å and 3 C at 3.05 Å (of which 4 O are now 2.97 to 3.10 Å away), and lies 0.4 Å off the site, and 5 O atoms have moved 0.7 to 0.8 Å towards the defect's site. At a charge of 0, with three unpaired electrons and 91% of the atoms' spin on one Co, it has 4 O at 2.01 Å and 2 C at 2.87 Å, where Sr had 9 O at 2.57 to 2.73 Å and 3 C at 3.05 Å (of which 1 C is now 4.11 Å away and 5 O are now 3.14 to 3.70 Å away), and lies 1.1 Å off the site. At a charge of −1, with two unpaired electrons and 96% of the atoms' spin on one Co, it has 4 O at 2.05 to 2.22 Å and 2 C at 2.93 to 2.96 Å, where Sr had 9 O at 2.57 to 2.73 Å and 3 C at 3.05 Å (of which 1 C is now 4.26 Å away and 5 O are now 3.23 to 3.86 Å away), and lies 1.2 Å off the site.", "Formation energy, not settled: 1.51 eV with the Fermi level in mid-gap (0.45 eV at the valence-band top and −0.72 eV at the conduction-band bottom), under the conditions of growth that favour the defect most, with chemical potentials, counted from the elements at 0 K, of −1.72 eV for Co and −7.12 eV for Sr, in equilibrium with solid CoCO₃ from the Materials Project. Where the energy is below zero, the defect would form until it had moved the Fermi level.", "At a charge of −1 the defect can capture a hole from the valence-band top, which frees 4.22 eV. Its luminescence isn't settled, since its levels aren't, so these numbers are only for information. The atoms then move, by 2.4 amu^½ Å in mass-weighted distance, and give 1.10 eV to phonons, so the emission peaks at 3.12 eV. Of that relaxation, 0.46 eV is the correction for the cell's size, mostly for the ions' polarisation beyond it. The motion and its forces are only those within the cell. By the forces that set off that motion, the phonons' mean energy is 84 meV, and so the Huang–Rhys factor is 13. That makes the band 0.72 eV wide at half its height in the cold, and 0.74 eV at 300 K. The two states' parabolas cross 2.2 eV up, which is the classical barrier to capture without light. Any error in HSE06's gap passes into these energies.", "At a charge of −1 and −3 at least one starting structure didn't settle, or rearranged the whole cell, and is left out. Where Co has a partly filled d or f shell, its levels are less sure, since r²SCAN misplaces such a shell."]}, "run_times": {"this_property": ["Our DFT code, r²SCAN single point (20 atoms, 36 k-points): 4 s on 4 vCPUs (AMD EPYC).", "Our DFT code, HSE06 single point with band energies (20 atoms, 24 k-points, bands at 1 k-point): 35 s on 16 vCPUs (Intel Xeon).", "Our DFT code, r²SCAN single point with band energies (20 atoms, 90 k-points, bands at 4 k-points): 10 s on 4 vCPUs (AMD EPYC).", "Our DFT code, r²SCAN DFPT Γ-point phonons, permittivity and Born charges with their ground state (20 atoms, 36 k-points, further k-points of its own for the field's response): 32 s on 16 vCPUs (AMD EPYC).", "pydefect, finite-size charge corrections, 42 runs: 2 to 5 s each on 4 vCPUs, summing to 1.7 min.", "Its runs, timed or not, include those on the perfect crystal, and any on an element, but not those behind its hull of competing phases."]}}